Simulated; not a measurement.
{"formula": "C3H4EuN4O3", "space_group": "P2_1/c", "property": "Mössbauer parameters", "of": {"nucleus": "151Eu"}, "method": {"name": "r²SCAN+rVV10", "program": "dft", "known_error": "In our tests its isomer shifts missed 26 measured ones by 1.3 mm/s on average, of a range of 14."}, "notes": ["The parameters are for atoms at rest. Velocities are for the γ ray of 21.54 keV. The coupling is eQVzz, for the ground level's tabulated quadrupole moment Q of +903 mb (Stone, IAEA, INDC(NDS)-0833, 2021).", "The isomer shift is against EuF₃, from the density at the nucleus by a straight line that is fitted to the measured shifts of 26 sites. It spreads the shifts of Eu(II) about half as widely again as they are measured. For Eu(III) it has held only in oxides and a fluoride. Beside Cl and Br, r²SCAN left that ion partly divalent, and its shift 4 mm/s too low. We haven't compared this nucleus's calculated couplings with measured ones.", "Spin–orbit coupling is left out, which can move the gradients at and beside Eu. In our tests it moved some heavy elements' by next to nothing, and Bi's in Bi₂Se₃ by over half.", "The gradients are those of the magnetic state, whose order, uneven filling of the orbitals or slight distortion can give a site a gradient or an asymmetry that the structure's symmetry forbids.", "Where the asymmetry is near 1, the signs and Vzz's axis say little.", "The line was fitted to shifts from −13.6 to +0.8 mm/s, so one outside that range may be further off.", "The remaining notes are on the crystal's structure and ground state.", "r²SCAN can make the volume of a compound of divalent Eu 5% too small.", "r²SCAN puts europium's filled 4f states too high, so the real gap may be much wider than r²SCAN's.", "r²SCAN+rVV10 can choose the wrong magnetic order, or give one to a crystal that really has none."], "caution": "The crystal's structure or ground state is in some doubt; see the notes after the results.", "structure": {"cell": {"a": 7.723, "b": 6.994, "c": 12.868, "beta": 99.23}, "sites": [["Eu", "4e", 0.0071, 0.223, 0.1957], ["C", "4e", 0.1575, 0.6322, 0.0748], ["C", "4e", 0.1809, 0.13, 0.9605], ["C", "4e", 0.3861, 0.5531, 0.7883], ["O", "4e", 0.1775, 0.7131, 0.9946], ["O", "4e", 0.2212, 0.5339, 0.7705], ["O", "4e", 0.2144, 0.1601, 0.0542], ["N", "4e", 0.1401, 0.5518, 0.1538], ["N", "4e", 0.1489, 0.0998, 0.8687], ["N", "4e", 0.4691, 0.5903, 0.8862], ["N", "4e", 0.4815, 0.538, 0.7105], ["H", "4e", 0.3924, 0.6257, 0.94], ["H", "4e", 0.3859, 0.0301, 0.7747], ["H", "4e", 0.4045, 0.1338, 0.6016], ["H", "4e", 0.417, 0.005, 0.1399]], "relaxed_in": "r²SCAN+rVV10", "starting_structure": "a calculated one from the Open Quantum Materials Database"}, "values": {"sites": {"Eu": {"isomer_shift_mm_per_s": -14.0, "quadrupole_coupling_mm_per_s": -11.84, "Vzz_1e21_V_per_m2": -9.42, "asymmetry": 0.82, "Vzz_axis": "along b"}}}, "ground_state": {"method": "r²SCAN+rVV10", "program": "dft", "energy_above_hull_meV_per_atom": 79, "magnetic_order": "ferromagnetic", "kind_of_order_is_decided_in_this_method": false}, "notes_on_the_results": {"notes": ["No hyperfine field is given, since in our tests at Eu and Gd its contact part was 3 to 8 times the whole measured field.", "The remaining notes are on the crystal's structure and ground state.", "The magnetic order is undecided, since the lowest states are too close to rank with confidence."]}, "run_times": {"this_property": ["r²SCAN+rVV10 single point with electric field gradients (60 atoms, 64 k-points, spin-polarised): 1.7 min on 16 vCPUs (AMD EPYC)."]}}